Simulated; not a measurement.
{"formula": "Sc2Se3", "space_group": "R-3m", "property": "refractive index and optical absorption", "method": {"name": "r²SCAN+rVV10 by independent particles, moved to HSE06's gap, without excitons, local fields, phonons or spin–orbit coupling", "program": "dft", "known_error": "In our tests on 54 crystals with direct gaps over 1.2 eV, it missed the refractive index measured below the gap by 3% on average, while Abbe numbers were about a quarter too high, and absorption near the edge was often only half the measured."}, "notes": ["Local fields would lower the index and the absorption most for light polarised perpendicular to its layers. In our tests on four layered semiconductors, that index less the one within the layers was 0.2 to 0.6 too high, so a large birefringence may be half the real one, and a small one many times too small or of the wrong sign.", "The onsets share the error of HSE06's gap. In our tests on 150 semiconductors to which it gave 1 to 4 eV, HSE06 missed the measured gap by 0.3 eV on average, and was up to about 1 eV too narrow in ionic ones.", "Coordinates of k are in the reciprocal axes of the conventional cell.", "The remaining notes are on the crystal's structure and ground state.", "The gap in r²SCAN+rVV10 is typically 20 to 30% too narrow, by our tests."], "caution": "The crystal's structure or ground state is in some doubt; see the notes after the results.", "values": {"refractive_index_at_long_wavelengths": 2.69, "electronic_permittivity": 7.23, "refractive_index_at_589_nm": 3.01, "refractive_index_at_589_nm_by_polarisation": {"across c": 3.11, "along c": 2.78}, "birefringence_at_long_wavelengths": 0.227, "birefringence_at_589_nm": 0.325, "abbe_number": null, "onset_of_direct_absorption_at_1_per_μm_eV": 2.73, "onset_above_band_gap_eV": 0.69, "onset_of_direct_absorption_at_10_per_μm_eV": 2.9, "direct_absorption_at_589_nm_per_μm": 0, "efficiency_of_an_ideal_solar_cell_0.5_μm_thick_by_direct_absorption_percent": 5.8}, "structure": {"cell": {"a": 3.857, "c": 29.752}, "sites": [["Sc", "6c", 0, 0, 0.2737], ["Se", "3a", 0, 0, 0], ["Se", "6c", 0, 0, 0.4379]], "relaxed_in": "r²SCAN+rVV10", "starting_structure": "a calculated one from the Open Quantum Materials Database"}, "ground_state": {"method": "r²SCAN+rVV10", "program": "dft", "energy_above_hull_meV_per_atom": 84, "magnetic_order": "none"}, "notes_on_the_results": {"notes": ["Every transition is moved up by 0.61 eV, which makes the least direct gap 2.72 eV, as in HSE06. The band gap in HSE06 is 2.04 eV, and without phonons nothing is absorbed between the two.", "The transition across r²SCAN+rVV10's least direct gap, at a point near k = (0.15, 0, 0.14), is weak: its Kane energy 2|p|²/m is 0.38 eV, as a mean over polarisations (0.39 across c and 0.37 along c). The first transition at that point whose mean Kane energy is 1 eV or more lies 0.54 eV higher.", "Up to 10 eV, the mean ε₂, smoothed by 0.1 eV, has peaks of 11 at 3.5 eV, 11 at 4.3 eV, 9.9 at 4.9 eV and 4.8 at 8.0 eV.", "The mean index rises by 0.3701 from 656 to 486 nm, for an Abbe number of 5.4, which doesn't count, since the crystal absorbs at or near those wavelengths.", "Sunlight (AM1.5G) offers 13.8 mA/cm² above the band gap of 2.04 eV, of which a film 500 nm thick on a mirror, with no reflection at its front, absorbs 3.7 by direct transitions. With only the radiative loss of a perfect absorber with that gap, a film's efficiency would be 5.8%. With so indirect a gap a real film also absorbs with a phonon's help, as silicon does, and could be far more efficient.", "The remaining notes are on the crystal's structure and ground state.", "The crystal lies 84 meV per atom above another structure of this formula, one from the Materials Project in space group Fddd."]}, "run_times": {"this_property": ["HSE06 single point with band energies (5 atoms, 100 k-points, bands at 4 k-points): 12 s on 16 vCPUs (AMD EPYC).", "r²SCAN+rVV10 single point with independent-particle optics (5 atoms, 169 k-points, 69 bands, k·p interpolation between the k-points): 20 s on 4 vCPUs (AMD EPYC).", "r²SCAN+rVV10 single point with independent-particle optics (5 atoms, 169 k-points, 1 k-point for the optics, 20 empty bands): 12 s on 4 vCPUs (AMD EPYC).", "Together these used 5.3 vCPU-minutes."]}}